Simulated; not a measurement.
{"formula": "Ba2ZnH6", "space_group": "Fm-3m", "property": "refractive index and optical absorption", "method": {"name": "r²SCAN by independent particles, moved to HSE06's gap, without excitons, local fields, phonons or spin–orbit coupling", "program": "dft", "known_error": "In our tests on 54 crystals with direct gaps over 1.2 eV, it missed the refractive index measured below the gap by 3% on average, while Abbe numbers were about a quarter too high, and absorption near the edge was often only half the measured."}, "notes": ["The onsets share the error of HSE06's gap. In our tests on 150 semiconductors to which it gave 1 to 4 eV, HSE06 missed the measured gap by 0.3 eV on average, and was up to about 1 eV too narrow in ionic ones.", "The remaining notes are on the crystal's structure and ground state.", "The gap in r²SCAN is typically 20 to 30% too narrow, by our tests."], "values": {"refractive_index_at_long_wavelengths": 2.18, "electronic_permittivity": 4.76, "refractive_index_at_589_nm": 2.31, "abbe_number": 11, "onset_of_direct_absorption_at_1_per_μm_eV": 2.88, "onset_above_band_gap_eV": 0.11, "onset_of_direct_absorption_at_10_per_μm_eV": 3.67, "direct_absorption_at_589_nm_per_μm": 0, "efficiency_of_an_ideal_solar_cell_0.5_μm_thick_by_direct_absorption_percent": 5.9}, "structure": {"cell": {"a": 7.927}, "sites": [["Ba", "8c", 0.25, 0.25, 0.25], ["Zn", "4a", 0, 0, 0], ["H", "24e", 0.2291, 0, 0]], "relaxed_in": "r²SCAN", "starting_structure": "a calculated one from the Alexandria database"}, "ground_state": {"method": "r²SCAN", "program": "dft", "energy_above_hull_meV_per_atom": 38, "magnetic_order": "none"}, "notes_on_the_results": {"notes": ["Every transition is moved up by 0.46 eV, which makes the least direct gap 2.77 eV, as in HSE06. That is also its band gap.", "The transition across r²SCAN's least direct gap, at X, is forbidden or nearly so: its Kane energy 2|p|²/m is under 0.01 eV. The first transition at that point whose mean Kane energy is 1 eV or more lies 0.09 eV higher.", "Up to 10 eV, the mean ε₂, smoothed by 0.1 eV, has peaks of 9.9 at 4.9 eV, 5.0 at 6.1 eV and 5.2 at 8.2 eV.", "Sunlight (AM1.5G) offers 3.3 mA/cm² above the band gap of 2.77 eV, of which a film 500 nm thick on a mirror, with no reflection at its front, absorbs 2.6. With only the radiative loss of a perfect absorber with that gap, a film's efficiency would be 5.9%."]}, "run_times": {"this_property": ["HSE06 single point (9 atoms, 4×4×4 k-mesh): 10 s on 16 vCPUs (Intel Xeon).", "r²SCAN single point with independent-particle optics (9 atoms, 5×5×5 k-mesh, 57 bands, k·p interpolation between the k-points): 17 s on 4 vCPUs (Intel Xeon).", "r²SCAN single point with independent-particle optics (9 atoms, 5×5×5 k-mesh, 1 k-point for the optics, 24 empty bands): 6 s on 4 vCPUs (Intel Xeon).", "Together these used 4.2 vCPU-minutes."]}}